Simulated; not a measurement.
{"formula": "HfZrRu2", "space_group": "Fm-3m", "property": "plasma frequency and Fermi velocity", "method": {"name": "r²SCAN", "program": "The DFT code and BoltzTraP2 26.3.1", "known_error": "In our tests on 28 metals, its plasma frequencies missed the measured ones by 13% in the median and were mostly too high, most of all in the magnets Fe and FeSn, at 1.7 and 2.6 times the measured."}, "notes": ["BoltzTraP2 interpolated the bands from 12341 irreducible k-points. The sums over the Fermi surface are at 300 K, without spin–orbit coupling. The plasma frequency is Drude's, unscreened. All electrons are taken to have one mean free path λ, which isn't calculated. Correlations that make electrons heavier are left out."], "structure": {"cell": {"a": 6.49}, "sites": [["Hf", "4a", 0, 0, 0], ["Zr", "4b", 0.5, 0.5, 0.5], ["Ru", "8c", 0.25, 0.25, 0.25]], "relaxed_in": "r²SCAN", "starting_structure": "a calculated one from the Materials Project"}, "values": {"plasma_frequency_eV": 4.06, "rms_fermi_velocity_1e5_m_per_s": 7.32, "resistivity_times_mean_free_path_1e-16_ohm_m2": 22.7}, "ground_state": {"method": "r²SCAN", "program": "dft", "energy_above_hull_meV_per_atom": 1, "magnetic_order": "none"}, "notes_on_the_results": {"notes": ["On their own k-mesh, these sums have 0.20 states per eV and atom at the Fermi level."]}, "run_times": {"this_property": ["r²SCAN single point with band energies, 10 runs (4 atoms, 9×9×9 k-mesh): from 7 s (bands at 47 k-points) to 14 s (bands at 320 k-points) on 4 vCPUs (AMD EPYC), summing to 1.9 min.", "r²SCAN single point with band energies, 8 runs (4 atoms, 9×9×9 k-mesh): from 10 s to 25 s (both of those: bands at 2,468 k-points) on 16 vCPUs (AMD EPYC), summing to 2.2 min.", "BoltzTraP2, band interpolation and Boltzmann transport, 5 runs (4 atoms, 4 bands): from 6 s (104 irreducible k-points) to 47 s (1,661 irreducible k-points) on 4 vCPUs (AMD EPYC), summing to 83 s.", "BoltzTraP2, band interpolation and Boltzmann transport, 2 runs (4 atoms, 4 bands): 4.1 min (4,495 irreducible k-points) and 29 min (12,341 irreducible k-points) on 32 vCPUs.", "Together these used 19 vCPU-hours."]}}